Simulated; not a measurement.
{"formula": "Rb2Al(IO3)6", "space_group": "R-3", "property": "relaxed structure and formation energy", "method": {"name": "r²SCAN", "program": "our DFT code", "known_error": "On oxides and halides in our tests, it missed measured formation enthalpies by 0.07 eV per atom and volumes by 1% on average. Its competing phases and elements may have used any of our builds. Put on one zero, their energies agreed within 0.13 meV per atom in nine of ten, but about one magnetic run in fifty ended in another state."}, "notes": ["A learned potential took the relaxation's first steps, and DFT finished it. No distortion of lower symmetry was looked for, except any that an order of spins or orbitals brings, so the crystal may be unstable against one.", "The values with spin–orbit coupling rest on a further run, with no atom moved and the spins started along c. All the others leave it out. In our tests on six compounds, our DFT code and VASP differed by 0.01 eV per atom on average in the coupling's effect on the formation energy.", "The hull is built from a list of measured and predicted phases of these elements, in the same method. Most of those were relaxed by a learned potential and then loosely by DFT, which in a few left the potential's cell as it was.", "The states at the Fermi level are averaged over about 0.1 eV.", "A label such as O1 counts that element's sites, in the structure's order.", "The formation energy is relative to bcc Rb, fcc Al, solid I₂ and O₂ molecules.", "Our list of phases has no other structure of this formula, so none was compared.", "Without a U, r²SCAN can turn an insulating oxide or halide with moments into a metal.", "r²SCAN can give a metal moments that are too large, or that the real one lacks, and can choose the wrong order."], "caution": "Some of these results are doubtful; see the notes after them.", "structure": {"cell": {"a": 11.389, "c": 11.278}, "sites": [["Rb", "6c", 0, 0, 0.3332], ["Al", "3a", 0, 0, 0], ["I", "18f", 0.0269, 0.4115, 0.7737], ["O", "18f", 0.0406, 0.5681, 0.3668], ["O", "18f", 0.0626, 0.1511, 0.1038], ["O", "18f", 0.061, 0.5377, 0.1243]], "relaxed_in": "r²SCAN", "before_relaxation": {"source": "a guess, made by putting other elements into another crystal's structure, and relaxing or resizing it with learned potentials", "space_group": "R-3", "cell": {"a": 11.339, "c": 11.331}, "sites": [["Rb", "6c", 0, 0, 0.3322], ["Al", "3a", 0, 0, 0], ["I", "18f", 0.025, 0.4084, 0.7745], ["O", "18f", 0.044, 0.5711, 0.3663], ["O", "18f", 0.0622, 0.1513, 0.1033], ["O", "18f", 0.0632, 0.5389, 0.1228]]}}, "values": {"formation_energy_eV_per_atom": -0.802, "energy_above_hull_meV_per_atom": 16, "cohesive_energy_eV_per_atom": 3.16, "band_gap_eV": 0.0, "states_at_fermi_level_per_eV_per_atom": 0.3, "unenhanced_sommerfeld_coefficient_mJ_per_K2_per_mol_of_atoms": 0.71, "density_g_per_cm3": 4.91, "volume_Å3_per_atom": 15.64, "magnetic_order": "ferromagnetic", "kind_of_order_is_decided_in_this_method": false, "net_moment_μB_per_formula_unit": 0.72, "formation_energy_with_spin_orbit_eV_per_atom": -0.788, "band_gap_with_spin_orbit_eV": 0.0, "states_at_fermi_level_with_spin_orbit_per_eV_per_atom": 0.3, "dimensions_of_bonding": 3, "is_polar": false, "nearest_neighbours_Å": {"I–O": 1.8, "Al–O": 1.9, "Rb–O": 2.96}, "neighbours": {"Rb": "9 O (3 at 2.96, 3 at 2.99 and 3 at 3.03 Å) [3 more O at 3.58 Å]", "Al": "6 O at 1.90 Å [AlO₆ octahedron, angles 86 to 94°]", "I": "3 O (1 at 1.80, 1 at 1.83 and 1 at 1.84 Å) [IO₃ trigonal pyramid]", "O1": "1 I at 1.83 Å and 1 Rb at 2.96 Å", "O2": "1 I at 1.84 Å, 1 Al at 1.90 Å (I–O–Al 135°) and 1 Rb at 2.99 Å", "O3": "1 I at 1.80 Å and 1 Rb at 3.03 Å"}, "shortest_distances_of_other_pairs_Å": {"Rb–Al": 3.76, "Rb–Rb": 3.76}, "lowest_mixture_of_other_formulas": [{"formula": "Al(IO3)3", "space_group": "P6_3", "share_of_atoms": 0.481, "formation_energy_eV_per_atom": -0.864, "structure_is_from": "the Materials Project"}, {"formula": "RbIO3", "space_group": "R3m", "share_of_atoms": 0.37, "formation_energy_eV_per_atom": -1.006, "structure_is_from": "the Materials Project"}, {"formula": "I2O5", "space_group": "P2_1/c", "share_of_atoms": 0.13, "formation_energy_eV_per_atom": -0.221, "structure_is_from": "the Materials Project"}, {"formula": "O2", "space_group": "C2/m", "share_of_atoms": 0.018, "formation_energy_eV_per_atom": -0.028, "structure_is_from": "the Materials Project"}], "energy_above_that_mixture_meV_per_atom": 16}, "notes_on_the_results": {"notes": ["Through its 6 O, Al shares corners with 6 I. Through its 3 O, I shares a corner with 1 Al. That count leaves out Rb.", "The relaxed crystal is itself among the listed phases, one built by analogy with a form of Rb₂InI₆O₁₈.", "The magnetic order is undecided, since no order with opposed spins was tried.", "Its Fermi level lies about 0.1 eV below a gap of about 3.7 eV, with 1 hole between them for every 27 atoms. A functional without exact exchange, or a high symmetry, can spread out a carrier that the real crystal traps."]}, "run_times": {"relaxation_and_ground_state": ["The learned potential PET-MAD, first guess at the structure, which DFT may not use (27 atoms): 22 s on 4 vCPUs (AMD EPYC).", "Our DFT code, r²SCAN single point, 2 runs (27 atoms): 20 s (54 k-points, light settings) and 37 s (3×3×3 k-mesh, spin-polarised) on 4 vCPUs (Intel Xeon).", "Our DFT code, r²SCAN single point, 3 runs (27 atoms, spin-polarised): from 12 s (54 k-points, light settings) to 65 s (250 k-points) on 16 vCPUs (Intel Xeon), summing to 92 s.", "Our DFT code, r²SCAN relaxation (27 atoms, 100 k-points, spin-polarised, 7 steps): 46 s on 16 vCPUs (Intel Xeon).", "Our DFT code, r²SCAN single point with band energies, 3 runs (27 atoms, 250 k-points, spin-polarised): from 56 s (bands at 7 k-points) to 95 s (bands at 41 k-points) on 16 vCPUs (Intel Xeon), summing to 3.8 min.", "Our DFT code, r²SCAN single point with density of states (27 atoms, 54 k-points, 432-point k-mesh for the density of states, spin-polarised): 74 s on 16 vCPUs (Intel Xeon).", "Our DFT code, r²SCAN+SOC single point with density of states (27 atoms, 54 k-points, 432-point k-mesh for the density of states): 2.6 min on 16 vCPUs (Intel Xeon).", "Together these used 2.7 vCPU-hours."]}}